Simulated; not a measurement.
{"formula": "YAg2GaS4", "space_group": "P1", "property": "point defect", "of": {"defect": "Mg on Ga's site", "site": ["Ga", "1a", 0.4332, 0.5495, 0.5205]}, "method": {"name": "r²SCAN supercell at one k-point, searched from several starting structures in PBEsol, corrected for its size, and set against HSE06's band edges", "program": "VASP 6.6.1, with our DFT code for the band edges and the permittivity, and pydefect 0.10.1 for the correction", "known_error": "Twenty-four acceptors' levels were 0.26 eV from measured ones on average, and mostly too deep; formation energies were 0.5 eV off for Schottky and Frenkel pairs, nearly all in halides, and a like calculation of neutral oxygen vacancies was 0.8 eV off."}, "notes": ["Charges from +1 to −1 were calculated, in a supercell of 64 atoms whose images lie 12.2 Å apart. There, at one mean-value k-point, away from Γ, VASP relaxed eleven defect structures with PBEsol, and then, with r²SCAN, the best at each charge that the defect held. A relaxation stops, often at its first step in the second functional, once it is predicted to gain under 4 meV more in the first or 8 meV in the second, and that gain is counted. One that runs out of steps may have up to 50 meV left. The size correction (after Kumagai and Oba) uses a static permittivity of 10.6 to 13.5 by axis. Of two sites it is on the one that is lowest at a charge of −1, by 0.56 eV in PBEsol. Its other charges were started only there, and on another site its levels may differ.", "Only the nearest neighbours are listed, so longer bonds may be left out.", "The remaining notes are on the crystal's structure and ground state.", "r²SCAN puts Cu's and Ag's filled d levels too high, so such a compound's gap is typically 0.6 to 1.1 eV too narrow, and can close."], "caution": "Some of these results are doubtful; see the notes after them.", "structure": {"cell": {"a": 7.535, "b": 7.786, "c": 7.801, "alpha": 103.25, "beta": 109.99, "gamma": 112.96}, "sites": [["Ag", "1a", 0, 0, 0], ["Ag", "1a", 0.2212, 0.9388, 0.4368], ["Ag", "1a", 0.4782, 0.1818, 0.1636], ["Ag", "1a", 0.7244, 0.4127, 0.9578], ["Y", "1a", 0.3793, 0.5927, 0.9736], ["Y", "1a", 0.8565, 0.0787, 0.4417], ["Ga", "1a", 0.4332, 0.5495, 0.5205], ["Ga", "1a", 0.9695, 0.5799, 0.5732], ["S", "1a", 0.2873, 0.372, 0.1832], ["S", "1a", 0.3479, 0.3088, 0.6533], ["S", "1a", 0.3521, 0.7784, 0.6914], ["S", "1a", 0.4241, 0.8868, 0.2559], ["S", "1a", 0.812, 0.7776, 0.6268], ["S", "1a", 0.8255, 0.7899, 0.1558], ["S", "1a", 0.8793, 0.3556, 0.2738], ["S", "1a", 0.929, 0.3911, 0.7578]], "relaxed_in": "r²SCAN", "starting_structure": "a calculated one from the Alexandria database"}, "values": {"host_band_gap_eV": 1.76, "stable_charges": [0, -1], "further_charges_may_be_stable": true, "transition_levels": [{"charges": "0/-1", "above_valence_band_eV": null, "below_conduction_band_eV": null}], "formation_energy_with_fermi_level_at_valence_band_top_eV": {"+1": 0.5, "0": null, "-1": 0.22}, "formation_energy_with_fermi_level_in_mid_gap_eV": -0.66, "growth_for_these_energies": {"favours_the_defect": "most", "chemical_potentials_from_elements_at_0_K_eV": {"Mg": -3.32, "Ga": -2.29}, "in_equilibrium_with": ["the phases into which the crystal would decompose, in its place", "solid AgGaS₂ from the Materials Project", "solid AgS₂ (structure by analogy)", "solid Ag₂S from the Materials Project", "solid MgS from the Materials Project"]}}, "ground_state": {"method": "r²SCAN", "program": "our DFT code", "energy_above_hull_meV_per_atom": 92, "magnetic_order": "none"}, "notes_on_the_results": {"notes": ["Aligned by the mean electrostatic potential, HSE06's valence-band top lies 0.44 eV below r²SCAN's, and its conduction-band bottom 0.18 eV above r²SCAN's, whose gap is 1.14 eV with the supercell's settings. Unless it is said below, a deep level stays put while those edges move, so its depth changes by that edge's shift.", "The level (0/−1) isn't settled: at a charge of 0, the search for a trapped hole found only one that has at most a quarter of its orbital on any one atom, and whose depth this method can't give. It isn't known whether the defect can turn positive.", "At a charge of −1, it has 6 S at 2.47 to 2.90 Å, where Ga had 4 S at 2.28 to 2.40 Å, and lies 0.4 Å off the site.", "At a charge of +1 it or the atoms near it can rearrange, but the best such structure that was found misses being stable by 0.36 eV where it comes nearest: it has 5 S at 2.47 to 2.83 Å, where Ga had 4 S at 2.28 to 2.40 Å, and lies 0.9 Å off the site, and one Ag atom has moved 1.4 Å off its site, and two S have formed a bond of 2.14 Å.", "These energies put the crystal 92 meV per atom above its competing phases of other formulas, so it is taken as level with them, which narrows the chemical potentials' range or fixes them.", "These further numbers aren't settled. At a charge of 0 the search for a trapped hole found one that is bound by 0.28 eV, but only 14% of it lies on its leading atom. The distortion that traps the hole costs 0.25 eV, so that its light would peak at 1.22 eV.", "These numbers aren't settled, and are only for information. With the Fermi level at the valence-band top, the formation energy came out at 0.14 eV or less at a charge of 0. A bound isn't a run's energy, but that of the next charge with a weakly bound carrier added.", "With the Fermi level less than 1.53 eV below the conduction-band bottom its energy is below zero, so it would form until it had pushed the Fermi level back. No growth is in equilibrium with so unstable a crystal. Its own atoms' chemical potentials are on average 0.09 eV higher than those that are used, and one element's may be many times that, which would shift the formation energies, but not the levels."]}, "run_times": {"this_property": ["Our DFT code, r²SCAN single point (16 atoms, 3×3×3 k-mesh): 25 s on 4 vCPUs (Intel Xeon).", "Our DFT code, HSE06 single point (16 atoms, 48 k-points): 3.5 min on 32 vCPUs (Intel Xeon).", "Our DFT code, r²SCAN single point with band energies (16 atoms, 4×4×4 k-mesh, bands at 4 k-points): 21 s on 16 vCPUs (Intel Xeon).", "Our DFT code, r²SCAN DFPT Γ-point phonons, permittivity and Born charges with their ground state (16 atoms, 4×4×4 k-mesh, further k-points of its own for the field's response): 5.7 min on 16 vCPUs (Intel Xeon).", "pydefect, finite-size charge corrections, 17 runs: 2 to 4 s each on 4 vCPUs (AMD EPYC), summing to 45 s.", "Its runs, timed or not, include those on the perfect crystal, and any on an element, but not those behind its hull of competing phases."]}}